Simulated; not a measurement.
{"property": "formation energy and charge levels of a defect in a 2D semiconductor or insulator", "host": "monolayer MoSe₂ (2H)", "formula": "MoSe2", "defect": "Os on a site of Se", "symbol": "Os_Se", "series": ["Atoms on a site of Se, in monolayer MoSe₂, with what is put in changing", "Monolayers with Os on the site of an anion, with the host changing"], "method": "Plane-wave PAW DFT in our DFT code, on a free-standing monolayer that repeats only in its plane, with no symmetry and no vibrations. r²SCAN+rVV10 made 85 rough relaxations in a cell of 48 sites at one k-point, from different sites, remade bonds, random moves and net spins, and from the lowest neutral shapes among 120 relaxations in a learned potential. The search had no starts from the learned potential PET-MAD. In 3,051 other cases its starts gave a neutral form over 0.1 eV (4% of a typical gap) below the other first starts' in 1.0%, and such a form of another defect in 2.4%. That test covered only neutral states. r²SCAN+rVV10 relaxed the lowest few at each charge in the main cell of 108 sites at Γ, and HSE06, which has no dispersion here, relaxed the lowest few of those, and each charge's shape at the next. r²SCAN+rVV10 also tried HSE06's lowest. rev-vdW-DF2 relaxed only r²SCAN+rVV10's lowest, or failing that HSE06's. Each of these three functionals has its own lattice, which is held. Forces were brought under 0.025 eV/Å. The charges from −2 to +2 were tried. The screened hybrid is a single point on HSE06's structure. It is r²SCAN with a share of exact exchange that follows the sheet's calculated screening, from 6% at short range to 100% at long range. Spin–orbit coupling is only in the values that name it, which are single points with any moment along the normal. Each listed charge's lowest state in the main cell was tested by our DFT code's search for lower electronic states. A charged cell is corrected to a lone defect by our own form of the dielectric-slab correction (after Komsa and others, Phys. Rev. X 4, 031044), with r²SCAN+rVV10's static polarisabilities and the far atoms' potentials.", "lab_check_and_known_error": "This kind missed its lab check for levels, sites and ionisation energies, and passed it for the type of doping. The levels were measured by tunnelling in Mo and W dichalcogenides on substrates, while these sheets are free, and are themselves uncertain by 0.1 to 0.35 eV. With spin–orbit shifts added, HSE06's one-electron levels missed 21 measured depths by 0.30 eV on average (14% of the gap, against a mark of 10%), mostly by being shallower, and ordered 87% of clearly different pairs rightly. Its charge transition levels missed 12 by 0.29 eV (15%), the screened hybrid's by 0.27 (14%), and both ordered only 55% rightly. HSE06 had the measured type of doping in 24 of 26 cases, and the site, shape or spin in 10 of 14, some of them measured on thicker crystals, and two hosts' ionisation energies missed by 3% on average. Before doubtful measurements were set aside those were 25 of 29, 10 of 15 and, for three hosts, 6%. No formation energy was checked against a measurement. In r²SCAN+rVV10, and mostly in Mo and W dichalcogenides, a cell about twice as large moved formation energies and levels by 0.02 eV on average (under 1% of the mean energy or gap), though a shallow carrier's can move by 0.2. In that functional VASP repeated 49 formation energies to 0.02 eV on average (0.7% of their mean size), and 99 levels to under 0.01 eV (0.3% of the gap). In 59 cases from across this kind, a search with three times the starts found an HSE06 state that was over 0.1 eV lower (4% of a typical gap) at 10 of 195 charges, by up to 0.85 eV, though at none in a Mo or W dichalcogenide.", "definitions": "A defect counts as named while its guests stay near their sites and no other atom leaves its own by most of a bond. Other defects of the same atoms, such as swaps, weren't searched in full. Charge transition levels are thermodynamic, between the lowest shapes and spins found at each charge, and include the weakly screened energy of charging a sheet in vacuum. Of the band gaps, only the screened hybrid's and G₀W₀'s have that energy too, so a level just beyond another method's edge (a negative depth) can be inside a free sheet's gap. The screened hybrid's depths can be a few tenths of an eV too large, as its gap is mostly wider than G₀W₀'s and lacks spin–orbit coupling. A substrate or a dielectric would narrow the gap, and make donors and acceptors shallower. A carrier spreads over the cell if its mean weight on the outer half of the atoms is over 60% of that on all. A charge that is only such a carrier isn't counted, and a method that doesn't hold a charge has no value for its levels. A defect that is positive at mid-gap acts as a donor, and one that is negative as an acceptor, while a neutral one may still be a deep trap. There two charges are given where a level lies within 0.1 eV, and a neutral defect's spread carrier counts as given up. The screening length is 2π times the in-plane polarisability. One-electron levels are Kohn–Sham eigenvalues above that method's valence band, aligned by the far atoms with no charge correction. They're among the ten bands on either side of the last filled one, less those that spread over the cell. Without spin or spin–orbit coupling each holds two electrons. HSE06's solid reservoirs have r²SCAN+rVV10's cells, which are scaled to its own minimum unless they hold layers, chains or molecules. In a limit that is rich in one of the host's elements, the monolayer sets the other's, and no further compound is considered. A method in which the monolayer is unstable against its elements has no such limits. Heights count from the bent sheet, and nearest atoms are in Å from the defect's middle, with z along the normal. Moments are Hirshfeld's. A small v is a vacancy.", "notes": ["HSE06 suits metals poorly, so its formation energies that rest on metallic Os are less sure, though the levels don't rest on that. In HSE06, r²SCAN+rVV10 and rev-vdW-DF2 that metal has a cohesion of about 7.5, 8.6 and 8.7 eV an atom.", "At the charge +2, HSE06 didn't hold a further hole at the defect.", "In r²SCAN+rVV10 the level to the charge -2 lies well inside the conduction band, and isn't listed."], "host_values": {"lattice_constants_Å": {"HSE06": [3.281], "r²SCAN+rVV10": [3.304], "rev-vdW-DF2": [3.304]}, "bonds_in_HSE06_Å": {"Mo–Se": [2.51]}, "band_gap_eV": {"HSE06": 1.98, "screened hybrid": 2.44, "r²SCAN+rVV10": 1.57, "rev-vdW-DF2": 1.49, "r²SCAN+rVV10 with spin–orbit coupling": 1.46, "G₀W₀ from r²SCAN, on HSE06's structure": 2.18}, "valence_band_from_the_vacuum_eV": {"HSE06": -5.72, "screened hybrid": -5.99, "r²SCAN+rVV10": -5.58, "rev-vdW-DF2": -5.53, "r²SCAN+rVV10 with spin–orbit coupling": -5.48}, "static_screening_length_in_r²SCAN+rVV10_Å": 49.5, "carriers_trapped_by_the_perfect_sheet": {"about": "In the same cells and methods, the sheet with no defect was searched for a pair of holes or of electrons that traps itself, from joined atoms and broken bonds, and in HSE06 for a single carrier, from a few distortions. A positive depth means that they are lower trapped than in the band, and a negative one that the state is metastable. No barrier to trapping was calculated, and none of this was checked against a measurement.", "states": [{"carriers": "an electron", "structure_in_HSE06": "No bond is made or broken. The largest moment is 0.53 μB, on Mo.", "transition": "(0/-1)", "below_the_conduction_band_eV": {"HSE06": -0.29, "screened hybrid": -0.07}}]}, "formation_energy_eV_per_formula_unit": {"HSE06": -2.31, "r²SCAN+rVV10": -2.05, "rev-vdW-DF2": -1.85}}, "formation_energy_when_neutral_eV": {"from hcp Os and solid Se (P3_121)": {"HSE06": 5.66, "r²SCAN+rVV10": 5.76, "rev-vdW-DF2": 5.41}, "on the two limits": "They are lower bounds, since a guest's own compounds with the host's elements may form first, which can raise them by several eV.", "Mo-rich, with Os from hcp Os": {"HSE06": 4.5, "r²SCAN+rVV10": 4.74, "rev-vdW-DF2": 4.49}, "Se-rich, with Os from hcp Os": {"HSE06": 5.66, "r²SCAN+rVV10": 5.76, "rev-vdW-DF2": 5.41}}, "charge_with_the_Fermi_level_at_mid_gap": {"HSE06": "0", "screened hybrid": "0", "r²SCAN+rVV10": "0", "rev-vdW-DF2": "0"}, "charges_stable_within_the_gap": {"HSE06": [1, 0, -1], "screened hybrid": [1, 0, -1]}, "charge_transition_levels": [{"transition": "(+1/0)", "from_the_vacuum_eV": {"HSE06": -5.19, "screened hybrid": -5.22, "r²SCAN+rVV10": -5.34, "rev-vdW-DF2": -5.6, "r²SCAN+rVV10 with spin–orbit coupling": -5.4}, "above_the_valence_band_eV": {"HSE06": 0.53, "screened hybrid": 0.77, "r²SCAN+rVV10": 0.24, "rev-vdW-DF2": -0.07, "r²SCAN+rVV10 with spin–orbit coupling": 0.08}, "below_the_conduction_band_eV": {"HSE06": 1.45, "screened hybrid": 1.67, "r²SCAN+rVV10": 1.33, "rev-vdW-DF2": 1.56, "r²SCAN+rVV10 with spin–orbit coupling": 1.38}}, {"transition": "(0/-1)", "from_the_vacuum_eV": {"HSE06": -4.31, "screened hybrid": -4.32, "r²SCAN+rVV10": -4.36, "rev-vdW-DF2": -4.32, "r²SCAN+rVV10 with spin–orbit coupling": -4.34}, "above_the_valence_band_eV": {"HSE06": 1.42, "screened hybrid": 1.66, "r²SCAN+rVV10": 1.22, "rev-vdW-DF2": 1.21, "r²SCAN+rVV10 with spin–orbit coupling": 1.14}, "below_the_conduction_band_eV": {"HSE06": 0.56, "screened hybrid": 0.77, "r²SCAN+rVV10": 0.35, "rev-vdW-DF2": 0.28, "r²SCAN+rVV10 with spin–orbit coupling": 0.32}}], "agreement_of_the_methods": "HSE06, r²SCAN+rVV10 and rev-vdW-DF2 agree on the sign of the formation energy from the elements, and span 0.35 eV, or 6% of the largest. HSE06, screened hybrid, r²SCAN+rVV10 and rev-vdW-DF2 agree on its charge at mid-gap. From the vacuum, the 4 functionals' (+1/0) levels span 0.41 eV, or 21% of HSE06's gap. From the vacuum, the 4 functionals' (0/-1) levels span 0.05 eV, or 3% of HSE06's gap.", "states": [{"charge": 1, "method": "HSE06", "net_spin_μB": 3, "structure": "One Os lies 0.06 Å outwards from a site of Se, with 3 Mo at 2.57 Å.", "largest_moments_μB": ["Os 2.44", "Mo 0.12", "Mo 0.12", "Mo 0.12"], "Bader_charges_e": ["Os -0.04"], "one_electron_levels_in_the_gap_eV": {"HSE06": ["1.61 (×2): up, empty, 60% on Mo, 24% on Se, 15% on Os", "1.38 (×2): down, empty, 49% on Os, 30% on Mo, 21% on Se", "1.51: down, empty, 53% on Os, 24% on Mo, 24% on Se", "1.79 (×2): down, empty, 66% on Mo, 19% on Se, 15% on Os"], "r²SCAN+rVV10 with spin–orbit coupling": ["0.61: empty", "0.80: empty", "0.95: empty", "1.15: empty", "1.22: empty", "1.26: empty", "1.34: empty"]}, "charge_correction_eV": 0.75, "nearest_atoms": ["Os 0.00 0.00 1.65", "Mo 1.62 0.94 -0.11", "Mo -1.63 0.94 -0.10", "Mo -0.01 -1.88 -0.11", "Se 3.22 -0.01 1.60", "Se 1.61 -2.78 1.60", "Se 1.60 2.80 1.60", "Se -3.23 -0.01 1.60", "Se -1.63 -2.79 1.60", "Se -1.61 2.80 1.61", "Se -0.01 0.00 -1.78"], "next_states_found": [{"higher_by_eV": {"HSE06": 0.38}, "net_spin_μB": 1, "structure": "One Os lies 0.33 Å inwards and 0.75 Å sideways from a site of Se, with 4 Mo at 2.37 (×2), 2.82 and 3.26 Å and 3 Se at 2.64 (×2) and 3.09 Å."}]}, {"charge": 0, "method": "HSE06", "net_spin_μB": 0, "structure": "One Os lies 0.40 Å inwards and 0.82 Å sideways from a site of Se, with 4 Mo at 2.32 (×2), 2.84 and 3.16 Å and 3 Se at 2.62 (×2) and 3.07 Å.", "Bader_charges_e": ["Os -0.32"], "one_electron_levels_in_the_gap_eV": {"HSE06": ["0.10: filled, 42% on Mo, 31% on Se, 27% on Os", "1.42: empty, 53% on Mo, 28% on Os, 19% on Se"], "r²SCAN+rVV10 with spin–orbit coupling": ["0.12 (×2): filled", "0.91 (×2): empty"]}, "nearest_atoms": ["Os 0.00 0.00 1.20", "Mo 0.86 -1.66 -0.18", "Mo -1.01 1.57 -0.18", "Mo 2.22 1.28 -0.03", "Se -0.87 -2.42 1.73", "Se -2.53 0.46 1.73", "Se 0.66 0.39 -1.77", "Se 3.85 0.35 1.61", "Se 2.23 3.17 1.61", "Mo -2.56 -1.48 0.08", "Se -0.96 3.33 1.57", "Se 2.40 -2.49 1.57"], "next_states_found": [{"higher_by_eV": {"HSE06": 0.14}, "net_spin_μB": 2, "structure": "One Os lies 0.09 Å outwards from a site of Se, with 3 Mo at 2.58 (×2) and 2.62 Å."}, {"higher_by_eV": {"HSE06": 0.17}, "net_spin_μB": 2, "structure": "One Os lies 0.26 Å inwards and 0.69 Å sideways from a site of Se, with 4 Mo at 2.40 (×2), 2.80 and 3.35 Å and 3 Se at 2.67 (×2) and 3.11 Å."}]}, {"charge": -1, "method": "HSE06", "net_spin_μB": 1, "structure": "One Os lies 0.42 Å inwards and 0.81 Å sideways from a site of Se, with 4 Mo at 2.32 (×2), 2.83 and 3.20 Å and 3 Se at 2.62 (×2) and 3.03 Å.", "largest_moments_μB": ["Os 0.61", "Mo 0.52", "Mo -0.12", "Mo -0.12", "Mo 0.06", "Mo 0.06"], "Bader_charges_e": ["Os -0.32"], "one_electron_levels_in_the_gap_eV": {"HSE06": ["0.14: up, filled, 58% on Mo, 29% on Se, 13% on Os", "0.26: up, filled, 38% on Os, 33% on Se, 30% on Mo", "0.78: up, filled, 54% on Mo, 24% on Os, 22% on Se", "0.16: down, filled, 59% on Mo, 29% on Se, 11% on Os", "0.43: down, filled, 41% on Os, 31% on Se, 28% on Mo"], "r²SCAN+rVV10 with spin–orbit coupling": ["0.11 (×2): filled", "0.32: filled", "0.41: filled", "0.77: filled", "1.38: empty"]}, "charge_correction_eV": 0.72, "nearest_atoms": ["Os 0.00 0.00 1.17", "Mo 1.88 0.09 -0.18", "Mo -1.88 0.09 -0.18", "Mo 0.00 -2.56 -0.03", "Se 1.66 1.95 1.71", "Se -1.66 1.95 1.71", "Se 0.00 -0.75 -1.76", "Se -1.63 -3.50 1.61", "Se 1.63 -3.50 1.61", "Mo 0.00 3.00 0.07", "Se -3.37 -0.83 1.57", "Se 3.37 -0.83 1.57", "Se 1.64 2.08 -1.68", "Se -1.64 2.08 -1.68"]}], "lowest_neutral_shapes_of_the_search": [{"method": "r²SCAN+rVV10, roughly, in the small cell", "above_the_lowest_eV": 0.0, "net_spin_μB": 0, "structure": "One Os lies 0.41 Å inwards and 0.84 Å sideways from a site of Se, with 4 Mo at 2.32 (×2), 2.88 and 3.17 Å and 3 Se at 2.65 (×2) and 3.08 Å."}, {"method": "r²SCAN+rVV10, roughly, in the small cell", "above_the_lowest_eV": 0.21, "net_spin_μB": 2, "structure": "One Os lies on a site of Se, with 3 Mo at 2.54 (×2) and 2.59 Å."}], "run_times": ["r²SCAN+rVV10 single point in our DFT code (48 atoms): 16 s on 4 vCPUs (AMD EPYC).", "r²SCAN+rVV10 rough relaxations of the search, up to eight in turn, in our DFT code, 19 runs (48 atoms): 58 to 1,852 s each on 4 vCPUs (AMD EPYC 9755).", "relaxations with a learned potential, and not DFT (48 atoms): 5 s on one shared H100.", "r²SCAN+rVV10 single point in our DFT code, 5 runs (108 atoms): 47 to 260 s each on 16 vCPUs (AMD EPYC, AMD EPYC 9755).", "r²SCAN+rVV10 relaxation in our DFT code, 12 runs (108 atoms): 165 to 874 s each on 16 vCPUs (AMD EPYC 9755, Intel Xeon 6975P-C, Intel Xeon Platinum 8488C).", "HSE06 single point in our DFT code (108 atoms): 18 s on one H200.", "HSE06 relaxation in our DFT code, 8 runs (108 atoms): 16 to 29 s each on one H100.", "HSE06 search for a lower electronic state in our DFT code, 3 runs (108 atoms): 40 to 59 s each on one H100.", "r²SCAN+rVV10 search for a lower electronic state in our DFT code, 3 runs (108 atoms): 515 to 1,439 s each on 16 vCPUs (AMD EPYC 9755, Intel Xeon 6975P-C).", "screened hybrid single point in our DFT code (108 atoms): 43 s on one H200.", "screened hybrid single point with a search for a lower electronic state in our DFT code, 3 runs (108 atoms): 60 to 153 s each on one H100.", "rev-vdW-DF2 single point in our DFT code (108 atoms): 30 s on 16 vCPUs (AMD EPYC).", "rev-vdW-DF2 relaxation with a search for a lower electronic state in our DFT code, 3 runs (108 atoms): 122 to 340 s each on 16 vCPUs (AMD EPYC 9755, Intel Xeon 6975P-C).", "r²SCAN+rVV10 spin–orbit single point in our DFT code (108 atoms): 20 s on one H200.", "r²SCAN+rVV10 spin–orbit single point with a search for a lower electronic state in our DFT code, 3 runs (108 atoms): 28 to 144 s each on one H100."]}